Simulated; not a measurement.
{"formula": "Mg4Rh5Sn", "space_group": "P4/mmm", "property": "plasma frequency and Fermi velocity", "method": {"name": "r²SCAN", "program": "The DFT code and BoltzTraP2 26.3.1", "known_error": "In our tests on 28 metals, its plasma frequencies missed the measured ones by 13% in the median and were mostly too high, most of all in the magnets Fe and FeSn, at 1.7 and 2.6 times the measured."}, "notes": ["BoltzTraP2 interpolated the bands from 144 irreducible k-points. The sums over the Fermi surface are at 300 K, without spin–orbit coupling. The plasma frequency is Drude's, unscreened. All electrons are taken to have one mean free path λ, which isn't calculated. Correlations that make electrons heavier are left out."], "structure": {"cell": {"a": 3.129, "c": 15.486}, "sites": [["Mg", "2g", 0, 0, 0.0981], ["Mg", "2g", 0, 0, 0.2925], ["Rh", "1c", 0.5, 0.5, 0], ["Rh", "2h", 0.5, 0.5, 0.1966], ["Rh", "2h", 0.5, 0.5, 0.4004], ["Sn", "1b", 0, 0, 0.5]], "relaxed_in": "r²SCAN", "starting_structure": "a calculated one from the Alexandria database"}, "values": {"plasma_frequency_eV": 5.27, "rms_fermi_velocity_1e5_m_per_s": 7.16, "resistivity_times_mean_free_path_1e-16_ohm_m2": 13.1, "lowest_plasma_frequency_eV": 3.94, "highest_plasma_frequency_eV": 5.82, "resistivity_times_mean_free_path_along_best_axis_1e-16_ohm_m2": 10.5, "resistivity_times_mean_free_path_along_worst_axis_1e-16_ohm_m2": 25.5}, "ground_state": {"method": "r²SCAN", "program": "dft", "energy_above_hull_meV_per_atom": 75, "magnetic_order": "none"}, "notes_on_the_results": {"notes": ["The plasma frequency is 5.82 eV in the ab plane and 3.94 along c, with a root mean square of 5.27. On their own k-mesh, these sums have 0.31 states per eV and atom at the Fermi level.", "The resistivity times λ is 10.5 × 10⁻¹⁶ Ω m² in the ab plane and 25.5 along c, with a harmonic mean of 13.1."]}, "run_times": {"this_property": ["r²SCAN single point with band energies (10 atoms, 324 k-points, bands at 63 k-points): 17 s on 4 vCPUs (AMD EPYC).", "r²SCAN single point with band energies, 2 runs (10 atoms, 324 k-points): 10 s (bands at 144 k-points) and 14 s (bands at 320 k-points) on 16 vCPUs (AMD EPYC).", "BoltzTraP2, band interpolation and Boltzmann transport, 2 runs (10 atoms, 12 bands): 7 s (63 irreducible k-points) and 8 s (144 irreducible k-points) on 4 vCPUs (AMD EPYC).", "Together these used 8.5 vCPU-minutes."]}}